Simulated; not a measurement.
{"formula": "ThRh2", "space_group": "P6_3/mmc", "property": "Seebeck coefficient against doping and temperature", "of": {"carriers": "electrons"}, "method": {"name": "Boltzmann equation at a constant relaxation time, on HSE06's bands with spin–orbit coupling, as our own script fitted them to its levels and r²SCAN's", "program": "The DFT code and BoltzTraP2 26.3.1", "known_error": "In our tests on five undoped semimetals at 300 K, it had the wrong sign in two, and missed the measured coefficients by 8 to 79 μV/K, while it gave another, Fe₂VAl, a false gap of about 1 eV. In later tests with the DFT code on ScAs and WSi₂, whose bands overlap by over 1 eV, it had the right signs, and missed their small coefficients by up to 7 μV/K. Our only test on a doped crystal whose bands overlap by over 0.1 eV in r²SCAN was Cu₃SbSe₄, which is really a semiconductor, and there it missed measured coefficients by up to 370 μV/K."}, "notes": ["BoltzTraP2 interpolated the bands from 674 k-points that symmetry leaves distinct, and misses further points near the edges by about 1 meV.", "Each mass is that of one parabolic band with as many electrons and the same conductivity or Seebeck coefficient. Those are of the electrons alone, and count the undoped crystal's own among them.", "The values without an axis are for grains of all orientations side by side.", "While one sign of carrier conducts, the coefficient depends on how the relaxation time changes with energy, and not on its length. The second set of values has scattering in proportion to the density of states, which in doped crystals missed measurements by more, nearly always falling short, and sometimes had the wrong sign. Among undoped semimetals it had the measured sign in CoSi, NbP, NbAs, TaAs and ScAs, but on r²SCAN's bands not in Fe₂VAl.", "Doping only moves the Fermi level in the static crystal's bands, which is crude at 10²¹ per cm³. Phonon drag and polarons are left out, and whether the crystal can be so doped or so heated isn't calculated."], "caution": "Some of these results are doubtful; see the notes after them.", "structure": {"cell": {"a": 4.704, "c": 5.926}, "sites": [["Th", "2c", "1/3", "2/3", 0.25], ["Rh", "2a", 0, 0, 0], ["Rh", "2d", "1/3", "2/3", 0.75]], "relaxed_in": "r²SCAN", "starting_structure": "a measured one from the Crystallography Open Database"}, "values": {"net_doping_per_cm3": [1e+18, 1e+19, 1e+20, 1e+21], "seebeck_coefficient_microvolt_per_K": {"300 K": [1, 1, 0, -3], "600 K": [9, 9, 7, -10], "900 K": [12, 12, 9, -15]}, "seebeck_coefficient_with_scattering_by_density_of_states_microvolt_per_K": {"300 K": [51, 51, 46, 12], "600 K": [80, 80, 79, 49], "900 K": [78, 79, 80, 74]}, "seebeck_coefficient_by_axis_microvolt_per_K": {"a": {"300 K": [7, 7, 7, 6], "600 K": [18, 17, 16, 3], "900 K": [20, 20, 18, -2]}, "c": {"300 K": [-17, -18, -19, -22], "600 K": [-17, -17, -21, -39], "900 K": [-10, -11, -15, -46]}}, "conductivity_over_relaxation_time_1e18_per_ohm_m_s": {"300 K": [74, 74, 74, 76], "600 K": [79, 79, 78, 79], "900 K": [85, 85, 85, 85]}, "conductivity_over_relaxation_time_by_axis_1e18_per_ohm_m_s": {"a": {"300 K": [84, 84, 83, 78], "600 K": [88, 88, 87, 81], "900 K": [94, 94, 93, 88]}, "c": {"300 K": [55, 55, 57, 72], "600 K": [60, 60, 61, 74], "900 K": [67, 67, 67, 77]}}, "undoped_seebeck_coefficient_microvolt_per_K": {"300 K": 1, "600 K": 9, "900 K": 12}, "undoped_seebeck_coefficient_with_scattering_by_density_of_states_microvolt_per_K": {"300 K": 51, "600 K": 80, "900 K": 78}, "undoped_seebeck_coefficient_by_axis_microvolt_per_K": {"a": {"300 K": 7, "600 K": 18, "900 K": 20}, "c": {"300 K": -17, "600 K": -17, "900 K": -10}}, "undoped_conductivity_over_relaxation_time_1e18_per_ohm_m_s": {"300 K": 74, "600 K": 79, "900 K": 85}, "undoped_conductivity_over_relaxation_time_by_axis_1e18_per_ohm_m_s": {"a": {"300 K": 84, "600 K": 88, "900 K": 94}, "c": {"300 K": 55, "600 K": 60, "900 K": 67}}, "undoped_carriers_of_each_sign_per_cm3": {"300 K": 4.5e+20, "600 K": 5.1e+20, "900 K": 6e+20}, "fermi_level_above_the_conduction_band_bottom_eV": {"300 K": [0.19, 0.19, 0.2, 0.28], "600 K": [0.18, 0.18, 0.19, 0.27], "900 K": [0.16, 0.16, 0.17, 0.26]}, "conductivity_mass_in_electron_masses": {"300 K": [0.55, 0.56, 0.57, 0.69], "600 K": [0.63, 0.63, 0.64, 0.73], "900 K": [0.7, 0.71, 0.71, 0.79]}, "seebeck_mass_in_electron_masses": {"300 K": [1.8, 1.8, 1.8, 1.7], "600 K": [1.7, 1.7, 1.8, 1.8], "900 K": [1.8, 1.8, 1.8, 1.9]}, "highest_power_factor_over_relaxation_time_1e10_W_per_m_K2_s": {"300 K": 0.071, "600 K": 0.76, "900 K": 2.0}, "doping_at_that_power_factor_per_cm3": {"300 K": 1e+21, "600 K": 1e+21, "900 K": 1e+21}, "seebeck_coefficient_at_that_power_factor_microvolt_per_K": {"300 K": -3, "600 K": -10, "900 K": -15}, "overlap_of_these_bands_eV": 0.39}, "ground_state": {"method": "r²SCAN", "program": "dft", "energy_above_hull_meV_per_atom": 16, "magnetic_order": "none"}, "notes_on_the_results": {"notes": ["The bands are r²SCAN's, corrected by a fit to HSE06's own levels at 52 k-points. Near the edges the fit misses a point that is left out of it by about 15 meV, on average.", "The bands have an overlap of 0.39 eV, against an overlap of 0.35 eV in r²SCAN with spin–orbit coupling. A narrow gap or an overlap can change much with the method, and these results with it. HSE06 was made self-consistent on a thin k-mesh, which can widen a narrow gap by about 0.05 eV. HSE06 places f bands only roughly, so these results would be unreliable if the narrow f bands of Th lay near a band edge, which this calculation doesn't tell.", "Within 0.3 eV of their bottom, the conduction bands have minima at Γ (one valley), at a point near k = (0.28, 0, 0) (6 valleys, 0.10 eV higher) and at Γ (one valley, 0.16 eV higher). Here k is in the reciprocal axes of the conventional cell. Valleys with a barrier of under 15 meV between them count as one.", "If the real crystal has a gap, even HSE06 may leave it too narrow or closed, since the structure was relaxed without one, which can move the bonds that set it.", "The undoped crystal's own electrons and holes change the coefficient by 10 μV/K or more up to 10²¹ per cm³ at 300 K, up to 10²¹ at 600 K and up to 10²¹ at 900 K, and the second set's often at heavier doping and lower temperature too. Those values, of which some even have their sign reversed, hang on the overlap, and on giving electrons and holes the same relaxation time.", "The undoped values hang on the overlap, and the coefficient above all on the assumption that electrons and holes have the same relaxation time.", "The highest power factor is sought among the dopings of 10¹⁷ to 10²¹ per cm³ that give the coefficient the carriers' own sign, and leave the Fermi level within 0.5 eV of the overlap. At 300, 600 and 900 K it is still rising at one of those limits. At 300, 600 and 900 K its coefficient is under 100 μV/K in size, so the carriers' own conduction of heat would leave a poor thermoelectric."]}, "run_times": {"this_property": ["r²SCAN+SOC single point with band energies, 11 runs (6 atoms, 567 k-points): from 9 s (bands at 23 k-points) to 26 s (bands at 129 k-points) on 16 vCPUs (AMD EPYC), summing to 2.7 min.", "Gaussian-process model of a hybrid's correction to the bands, 4 runs: 2 s each on 4 vCPUs (Intel Xeon), summing to 8 s.", "HSE06+SOC single point with band energies, 3 runs (6 atoms, 48 k-points, light settings): from 74 s (bands at 13 k-points) to 1.7 min (bands at 18 k-points) on 16 vCPUs (AMD EPYC), summing to 4.4 min.", "BoltzTraP2, band interpolation and Boltzmann transport (6 atoms, 8 bands, 674 irreducible k-points): 47 s on 4 vCPUs (Intel Xeon).", "BoltzTraP2, band interpolation and search for valleys (6 atoms, 8 bands, 674 irreducible k-points): 39 s on 4 vCPUs (Intel Xeon).", "Together these used 2.0 vCPU-hours."]}}